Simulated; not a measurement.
{"formula": "CoGa", "space_group": "Pm-3m", "property": "vacancy", "of": {"defect": "Ga vacancy", "ends_as": "Co on Ga's site beside a vacancy of Co", "charge": 0}, "method": {"name": "r²SCAN supercell, relaxed in a fixed cell", "program": "dft", "known_error": "In 25 pure metals the vacancy's energy was 0.3 eV from the measured one on average and up to 1.1 eV off; no alloy or metallic compound was checked, and of magnetic compounds only two oxides, whose O vacancies were 0.3 and 0.9 eV too high."}, "notes": ["It is in an antiferromagnetic supercell of 64 atoms that repeats every 9.9 Å.", "In the compound the chemical potential of Ga is at most its element's, and wherever it is lower, the vacancy costs less by as much.", "The remaining notes are on the crystal's structure and ground state.", "r²SCAN can give a metal moments that are too large, or that the real one lacks, and can choose the wrong order."], "caution": "The crystal's structure or ground state is in some doubt; see the notes after the results.", "structure": {"cell": {"a": 2.856}, "sites": [["Co", "1a", 0, 0, 0], ["Ga", "1b", 0.5, 0.5, 0.5]], "relaxed_in": "r²SCAN", "starting_structure": "a measured one from the Crystallography Open Database"}, "values": {"formation_energy_with_its_atom_put_in_its_element_eV": 1.19, "the_same_with_no_atom_moved_eV": 2.52, "element_as": "α-Ga (space group Cmce)", "change_of_net_moment_muB": 2.7}, "ground_state": {"method": "r²SCAN", "program": "dft", "energy_above_hull_meV_per_atom": 0, "magnetic_order": "antiferromagnetic"}, "notes_on_the_results": {"notes": ["Relaxing moves the nearest atoms: 8 Co by between 2.39 Å inwards and 0.02 Å outwards; 6 Ga by 0.06 Å inwards on average. One Co atom moves into the empty site and leaves its own, so the defect is an antisite beside a vacancy of Co. The distances that shorten by 0.4 Å or more, to under 3.6 Å, are 2 Co–Co from 2.88 to 2.44 Å, 3 Co–Co from 4.04 to 2.50 Å, 1 Co–Co from 4.95 to 2.56 Å and 3 Co–Ga from 4.74 to 2.87 Å.", "A learned potential (PET-OMat) gave DFT its first guess. It also pushed the atoms around this vacancy to look for other minima, and the lowest that it reached in that way led DFT to the form that counts. Such a search can miss a still lower one. Also relaxed: the same site from its first guess, 1.15 eV higher (its largest move is Ga's 0.10 Å).", "The remaining notes are on the crystal's structure and ground state.", "In its magnetic order, a distortion strains the crystal by up to 1.9%, which is averaged out in the structure that is given."]}, "run_times": {"this_property": ["The learned potential PET-OMat, relaxations of a supercell with a vacancy (63 atoms, 1 defect position): 26 s on 16 vCPUs (AMD EPYC).", "r²SCAN relaxation in a fixed cell, 3 runs (3×3×3 k-mesh, spin-polarised): from 87 s (63 atoms, 4 steps) to 3.8 min (63 atoms, 5 steps) on 16 vCPUs (AMD EPYC), summing to 7.8 min.", "r²SCAN single point, 2 runs (4 atoms, spin-polarised): 6 s (432 k-points) and 13 s (3,072 k-points) on 4 vCPUs (AMD EPYC).", "r²SCAN single point (63 atoms, 3×3×3 k-mesh, spin-polarised): 2.1 min on 16 vCPUs (AMD EPYC).", "r²SCAN single point (63 atoms, 192 k-points, spin-polarised): 8.2 min on 32 vCPUs (AMD EPYC).", "Together these used 7.2 vCPU-hours.", "Its runs, timed or not, include those on the perfect crystal, but not any shared ones behind its element's energy."]}}